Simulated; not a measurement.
{"formula": "InAsO3", "space_group": "R3m", "property": "Seebeck coefficient against doping and temperature", "of": {"carriers": "holes"}, "method": {"name": "Boltzmann equation at a constant relaxation time, on r²SCAN's bands with spin–orbit coupling", "program": "The DFT code and BoltzTraP2 26.3.1", "known_error": "In our only tests with gaps over 1 eV in r²SCAN, on three oxides and TiCoSb, whose gaps reach 2.2 eV, it fell short of all 14 measured coefficients, typically by a third."}, "notes": ["BoltzTraP2 interpolated the bands from 130 k-points that symmetry leaves distinct, and misses further points near the edges by about 3 meV.", "Each mass is that of one parabolic band with as many holes and the same conductivity or Seebeck coefficient.", "The values without an axis are for grains of all orientations side by side.", "While one sign of carrier conducts, the coefficient depends on how the relaxation time changes with energy, and not on its length. The second set of values has scattering in proportion to the density of states, which in doped crystals missed measurements by more, nearly always falling short, and sometimes had the wrong sign.", "Doping only moves the Fermi level in the static crystal's bands, which is crude at 10²¹ per cm³. Phonon drag and polarons are left out, and whether the crystal can be so doped or so heated isn't calculated.", "The remaining notes are on the crystal's structure and ground state.", "The gap in r²SCAN is typically 20 to 30% too narrow, by our tests."], "caution": "Some of these results are doubtful; see the notes after them.", "values": {"net_doping_per_cm3": [1e+18, 1e+19, 1e+20, 1e+21], "seebeck_coefficient_microvolt_per_K": {"300 K": [641, 444, 259, 144], "600 K": [800, 602, 407, 228], "900 K": [864, 666, 469, 276]}, "seebeck_coefficient_with_scattering_by_density_of_states_microvolt_per_K": {"300 K": [551, 354, 166, 23], "600 K": [674, 476, 280, 105], "900 K": [756, 558, 360, 173]}, "seebeck_coefficient_by_axis_microvolt_per_K": {"a": {"300 K": [634, 437, 251, 133], "600 K": [790, 592, 397, 221], "900 K": [862, 664, 467, 276]}, "c": {"300 K": [669, 473, 290, 179], "600 K": [828, 629, 433, 246], "900 K": [870, 671, 473, 277]}}, "conductivity_over_relaxation_time_1e18_per_ohm_m_s": {"300 K": [0.01, 0.1, 1.0, 8.9], "600 K": [0.0075, 0.075, 0.74, 6.7], "900 K": [0.0055, 0.055, 0.54, 5.1]}, "conductivity_over_relaxation_time_by_axis_1e18_per_ohm_m_s": {"a": {"300 K": [0.013, 0.13, 1.2, 10], "600 K": [0.0083, 0.083, 0.81, 7.2], "900 K": [0.0059, 0.059, 0.58, 5.5]}, "c": {"300 K": [0.0062, 0.062, 0.62, 6.8], "600 K": [0.0059, 0.059, 0.59, 5.7], "900 K": [0.0046, 0.046, 0.46, 4.5]}}, "fermi_level_below_the_valence_band_top_eV": {"300 K": [-0.12, -0.06, 0.0, 0.1], "600 K": [-0.33, -0.21, -0.09, 0.04], "900 K": [-0.57, -0.4, -0.22, -0.03]}, "conductivity_mass_in_electron_masses": {"300 K": [2.7, 2.7, 2.8, 3.2], "600 K": [3.8, 3.8, 3.8, 4.2], "900 K": [5.2, 5.2, 5.2, 5.5]}, "seebeck_mass_in_electron_masses": {"300 K": [3.1, 3.2, 3.4, 5.8], "600 K": [5.4, 5.4, 5.5, 6.1], "900 K": [5.9, 5.9, 5.9, 6.0]}, "highest_power_factor_over_relaxation_time_1e10_W_per_m_K2_s": {"300 K": 19, "600 K": 35, "900 K": 39}, "doping_at_that_power_factor_per_cm3": {"300 K": 1e+21, "600 K": 1e+21, "900 K": 1e+21}, "seebeck_coefficient_at_that_power_factor_microvolt_per_K": {"300 K": 144, "600 K": 228, "900 K": 276}, "gap_of_these_bands_eV": 3.4}, "structure": {"cell": {"a": 5.813, "c": 7.986}, "sites": [["In", "3a", 0, 0, 0], ["As", "3a", 0, 0, 0.3554], ["O", "9b", 0.1885, 0.8115, 0.8898]], "relaxed_in": "r²SCAN", "starting_structure": "a calculated one from the Alexandria database"}, "ground_state": {"method": "r²SCAN", "program": "dft", "energy_above_hull_meV_per_atom": 39, "magnetic_order": "none"}, "notes_on_the_results": {"notes": ["The bands have a gap of 3.40 eV, against a gap of 3.40 eV without spin–orbit coupling.", "Within 0.3 eV of their top, the valence bands have maxima at the zone-boundary point k = (0, 0, 1.5) (one valley), at a point near k = (0.35, 0.35, 0) (6 valleys, 0.12 eV lower), at a point near k = (0, 0.39, 1.11) (6 valleys, in one spin–orbit branch, 0.27 eV lower) and at a point near k = (0, 0.61, 0.43) (6 valleys, in one spin–orbit branch, 0.28 eV lower). Here k is in the reciprocal axes of the conventional cell. Valleys with a barrier of under 15 meV between them count as one. Where the coupling parts the spins, a valley that is named for a point may lie beside it.", "The highest power factor is sought among the dopings of 10¹⁷ to 10²¹ per cm³ that give the coefficient the carriers' own sign, and leave the Fermi level within 0.5 eV of the gap. At 300, 600 and 900 K it is still rising at one of those limits."]}, "run_times": {"this_property": ["r²SCAN+SOC single point with band energies, 2 runs (5 atoms, 112 k-points): 18 s (bands at 18 k-points) and 20 s (bands at 58 k-points) on 4 vCPUs (Intel Xeon).", "r²SCAN+SOC single point with band energies (5 atoms, 112 k-points, bands at 94 k-points): 4 s on 16 vCPUs (AMD EPYC).", "BoltzTraP2, band interpolation and Boltzmann transport (5 atoms, 10 bands, 130 irreducible k-points): 11 s on 4 vCPUs (AMD EPYC).", "BoltzTraP2, band interpolation and search for valleys (5 atoms, 10 bands, 130 irreducible k-points): 3 s on 4 vCPUs (AMD EPYC).", "Together these used 4.5 vCPU-minutes."]}}